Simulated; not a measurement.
{"formula": "V2Cr3", "space_group": "I4/mmm", "property": "orbital make-up of the electronic states", "method": {"name": "r²SCAN, with Löwdin's projections of the states", "program": "our DFT code", "known_error": "In our tests on 61 crystals, our DFT code and VASP agreed within 0.05 eV on a centre and 1 point on a share nine times in ten, but another choice of orbitals often changes a share by 10 to 60% of itself, and typically moves a centre by 0.1 eV, or by 0.3 for an early metal's d and 0.7 for a metal's p."}, "notes": ["Our DFT code projects the states on free atoms' orbitals, made orthogonal by Löwdin's method, and our own script averages over energy, so counts and shares are approximate.", "A shell's centre is the mean energy of the middle 80% of its filled states, over all its element's atoms, and its marks are the means around their 10% and 90% points. Its count includes its share of the bonds, so a formally empty shell has one too.", "Energies are from the Fermi level, and states are counted down to −17 eV. A shell may have gaps between its marks, so its centre is a mean and needn't be a level. Weight in a distant band can pull a mark far out, and the centre too.", "Densities of states are of both spins, and are converged to about 5%, except beside narrow peaks and in dips. Those at the Fermi level are averaged over about 0.1 eV, so beside a steep edge they take in its tail.", "The rest of the states lies in shells that aren't named, such as most elements' outer s, or in no orbital, as between the atoms. Most metals' empty p shells aren't projected on, so their neighbours' counts and shares take in part of that weight.", "The remaining notes are on the crystal's structure and ground state.", "r²SCAN puts the magnetic metals Cr, Fe and Co too low in energy beside many of their compounds, so one that has been made can seem unstable, most of all where that element is among its competing phases.", "r²SCAN can give a metal moments that are too large, or that the real one lacks, and can choose the wrong order."], "values": {"filled_shells": {"V 3d": {"electrons_per_atom": 3.9, "centre_eV": -1.57, "lower_mark_eV": -3.2, "upper_mark_eV": -0.3}, "Cr 3d": {"electrons_per_atom": 5.2, "centre_eV": -1.75, "lower_mark_eV": -3.2, "upper_mark_eV": -0.5}}, "states_at_the_fermi_level_per_eV_per_atom": 0.77, "mean_states_per_eV_per_atom_in_ranges_from_the_fermi_level": {"−1.5 to 0 eV": 1.59, "−0.3 to 0 eV": 1.01, "0 to 0.3 eV": 0.6, "0 to 1.5 eV": 0.41}, "shares_at_the_fermi_level_percent": {"V 3d": 47, "Cr 3d": 36, "the rest": 17}, "states_at_the_fermi_level_per_eV_per_atom_of_its_element": {"V 3d": 0.9, "Cr 3d": 0.46}}, "structure": {"cell": {"a": 2.937, "c": 14.774}, "sites": [["V", "4e", 0, 0, 0.4021], ["Cr", "2a", 0, 0, 0], ["Cr", "4e", 0, 0, 0.2018]], "relaxed_in": "r²SCAN", "starting_structure": "a calculated one from the Alexandria database"}, "ground_state": {"method": "r²SCAN", "program": "our DFT code", "energy_above_hull_meV_per_atom": 25, "magnetic_order": "antiferromagnetic"}, "notes_on_the_results": {"notes": ["Within 1.5 eV of the Fermi level the density of states, per eV and atom and averaged over about 0.1 eV, is highest (2.18) at −0.95 eV. It stays above half of that from −2.12 to −0.23 eV, which reaches beyond those 1.5 eV. Within 1.5 eV of the Fermi level it is lowest (0.20) at +0.95 eV."]}, "run_times": {"this_property": ["Our DFT code, r²SCAN single point with density of states (10 atoms, 432 k-points, 2,420-point k-mesh for the density of states, spin-polarised): 32 s on 16 vCPUs (AMD EPYC)."]}}